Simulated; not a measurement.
{"formula": "MnNbPdSe4", "space_group": "Cm", "property": "magnetic moments under pressure", "method": {"name": "r²SCAN, from cells of slightly less and more volume with the shape and atoms relaxed, at 0 K", "program": "dft", "known_error": "In our tests of r²SCAN on three strongly magnetic metals, the net moment's fall with pressure was within 12% of the measured one in two of them, but three times too small in YFe₂, and in 29 crystals whose d ln m/d ln V was 1 or more, another meta-GGA found no magnetic order in half, and typically differed by a factor of two in the rest."}, "notes": ["The remaining notes are on the crystal's structure and ground state.", "Without a U, r²SCAN can turn an insulating sulfide or selenide with moments into a metal, as r²SCAN did GaV₄S₈ in our tests, though most such metals had no gap in HSE06 either.", "r²SCAN can give a metal moments that are too large, or that the real one lacks, and can choose the wrong order."], "caution": "The crystal's structure or ground state is in some doubt; see the notes after the results.", "structure": {"cell": {"a": 13.757, "b": 3.532, "c": 6.754, "beta": 116.57}, "sites": [["Mn", "2a", 0, 0, 0], ["Pd", "2a", 0.2258, 0, 0.1184], ["Nb", "2a", 0.7455, 0, 0.7857], ["Se", "2a", 0.0959, 0, 0.7038], ["Se", "2a", 0.3648, 0, 0.7018], ["Se", "2a", 0.6354, 0, 0.2719], ["Se", "2a", 0.8709, 0, 0.1914]], "relaxed_in": "r²SCAN", "starting_structure": "a calculated one from the Open Quantum Materials Database"}, "values": {"log_moment_slope_with_log_volume": 0.2, "hydrostatic_bulk_modulus_GPa": 42.8}, "ground_state": {"method": "r²SCAN", "program": "dft", "energy_above_hull_meV_per_atom": 118, "magnetic_order": "antiferromagnetic"}, "notes_on_the_results": {"notes": ["With 2% less and more volume (steps of 0.02 in ln V), and the shape and atoms relaxed, in the same magnetic order, the pressure changes by +0.98 and −0.73 GPa, which is a bulk modulus of 42.8 GPa. Each 1% of volume changes a by 0.25%, b by 0.11% and c by 0.56%, and the angles too.", "The integral of the spin density's size, which is 0.69 μB per atom, changes by −0.44% when squeezed and by +0.35% when stretched, so d ln m/d ln V is 0.20.", "The remaining notes are on the crystal's structure and ground state.", "In its magnetic order, a distortion shifts atoms by up to 0.01 Å, which is averaged out in the structure that is given."]}, "run_times": {"this_property": ["r²SCAN relaxation in a fixed cell, 11 runs (14 atoms, 336 k-points, spin-polarised): from 2.1 min (3 steps) to 5.6 min (5 steps) on 16 vCPUs (Intel Xeon), summing to 41 min."]}}